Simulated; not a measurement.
{"formula": "AgSeH", "space_group": "Ama2", "property": "band gap", "method": {"name": "HSE06, without phonons or spin–orbit coupling, but for the values that name the coupling", "program": "dft", "known_error": "In our tests on 80 compounds of Cu or Ag, HSE06 missed the measured gap by 0.35 eV on average, and was usually too narrow."}, "structure": {"cell": {"a": 6.036, "b": 6.693, "c": 5.977}, "sites": [["Ag", "4a", 0, 0, 0], ["H", "4b", 0.25, 0.0833, 0.4967], ["Se", "4b", 0.25, 0.2224, 0.3065]], "relaxed_in": "r²SCAN", "starting_structure": "a calculated one, made by putting other elements into a structure from the Materials Project or the Crystallography Open Database and relaxing it with the learned potential PET-OMat"}, "values": {"band_gap_eV": 1.3, "gap_type": "direct", "valence_top_at": "Γ", "conduction_bottom_at": "Γ", "least_direct_gap_eV": 1.3, "band_gap_with_spin_orbit_eV": 1.29}, "ground_state": {"method": "r²SCAN", "program": "dft", "energy_above_hull_meV_per_atom": 12, "band_gap_eV": 0.72, "magnetic_order": "none"}, "notes_on_the_results": {"notes": ["The gap with spin–orbit coupling is HSE06's, less the 0.01 eV that the coupling takes from the gap in r²SCAN on this structure."]}, "run_times": {"this_property": ["HSE06 single point with band energies (6 atoms, 180 k-points, bands at 2 k-points): 30 s on 16 vCPUs (Intel Xeon).", "r²SCAN+SOC single point with band energies (6 atoms, 128 k-points, with a search for the band edges over many further k-points): 14 s on 16 vCPUs (Intel Xeon).", "Together these used 12 vCPU-minutes.", "Of these, the runs added for a study of the band edges with spin–orbit coupling (methods run: r²SCAN+SOC) used 3.7 vCPU-minutes.", "A calculation may also rest on runs that weren't added for it."]}}